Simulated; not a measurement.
{"formula": "LaNi2Al", "space_group": "Pmmn", "property": "optical response and colour of a metal", "method": {"name": "r²SCAN", "program": "dft", "known_error": "In our tests on 21 metals, its reflectance near 633 nm missed the measured one by 4 percentage points in the median, but by 19 to 28 in copper, TiN and AuAl₂, and in an earlier test by 38 in VN."}, "notes": ["The spectrum is that of independent particles, without local fields or spin–orbit coupling. The free electrons' damping isn't calculated, but taken as 0.1 eV. The transitions between bands are smeared by 0.1 eV, and their lifetimes, which would smooth peaks and dips, are left out.", "A reflectance is a flat surface's at normal incidence, and the colour is that of its mirror reflection in daylight. They and ε are means over polarisations. The film is free-standing and has that mean ε, and the sunlight is AM1.5G. The sphere is far smaller than the wavelength, and a value for a range is a mean over photon energy.", "r²SCAN misplaces the f levels of La, so the transitions from or to them are unreliable.", "The lowest plasmon is taken as the first energy at which ε₁ rises through zero with an ε₂ under 2, or under 5 if that zero is sharp. The strongest peak of energy loss can lie far higher. Over 8 eV ε₁ often grazes zero, so the plasmon can be many eV wide, and another zero could have counted. Its energy hasn't been tested against measurement."], "structure": {"origin_choice": 2, "cell": {"a": 4.218, "b": 6.596, "c": 5.32}, "sites": [["La", "2a", 0.25, 0.25, 0.1444], ["Ni", "4e", 0.25, 0.061, 0.6208], ["Al", "2b", 0.25, 0.75, 0.3748]], "relaxed_in": "r²SCAN", "starting_structure": "a calculated one from the Alexandria database"}, "values": {"unscreened_plasma_energy_of_free_electrons_eV": 3.39, "least_unscreened_plasma_energy_over_polarisations_eV": 2.22, "polarisation_of_plasmon_and_onset": "along a", "lowest_plasmon_eV": 12.44, "interband_onset_eV": null, "reflectance_percent": {"450 nm": 53, "550 nm": 54, "633 nm": 58, "650 nm": 59}, "permittivity_at_633_nm": {"ε1": -4.7, "ε2": 17}, "interband_ε2": {"0.5 eV": 60, "0.75 eV": 47, "1 eV": 44, "1.25 eV": 41, "1.5 eV": 23, "2 eV": 16, "3 eV": 12, "5 eV": 6.5}, "plasmonic_quality_−ε1/ε2_at_633_nm": 0.28, "colour_CIELAB": {"L*": 79, "a*": 3, "b*": 3, "C*": 4}, "sunlight_absorbed_by_an_opaque_piece_percent": 39, "daylight_through_a_10_nm_film_percent": 29, "width_of_hyperbolic_range_eV": 0.0, "absorption_of_a_small_sphere_in_water_um2_per_um3": {"400 to 700 nm": 19, "700 to 1350 nm": 4.5}, "mean_interband_ε2_from_800_to_2500_nm": 42}, "ground_state": {"method": "r²SCAN", "program": "dft", "energy_above_hull_meV_per_atom": 7, "magnetic_order": "none"}, "notes_on_the_results": {"notes": ["The free electrons' plasma energy is 3.39 eV (3.9 along a, 3.8 along b and 2.2 along c). The plasmon is given for light polarised along a, where the crystal conducts best. With the transitions between bands, the lowest plasmon lies at 12.44 eV, where that polarisation's ε₁ rises through zero and ε₂, with the free electrons' part, is 0.83.", "For light polarised along a, the ε₂ of the transitions between bands is already over 1 at 0.3 eV, the lowest energy that is looked at, so no onset is given. A clear window, in which it stays under 1 just above the plasmon, is looked for only where the plasmon lies under 5 eV.", "At 633 nm, depending on the polarisation, it reflects 59% along a, 59% along b and 56% along c, a contrast of 3 points.", "The absorption of a small sphere of it in water has no strong, clear peak between 0.5 and 5 eV, but rises to 71 μm² per μm³ by 5 eV. The sphere's plasmon needs ε₁ near −3.5 and a small ε₂.", "From 0.43 eV to 1.28 eV, ε₁ is negative for one polarisation and positive for another, and that is the widest of several such stretches. But to count as hyperbolic it has to be larger in size than ε₂ in both, and no such range is 0.05 eV wide. Within that stretch it comes nearest at 1.08 eV, where ε is −22 + 47i along a, −4.7 + 41i along b and 21 + 45i along c.", "The remaining notes are on the crystal's structure and ground state.", "The crystal lies 7 meV per atom above another structure of this formula, one from Alexandria in space group R-3m."]}, "run_times": {"this_property": ["r²SCAN single point with independent-particle optics (8 atoms, 400 k-points, 200-point k-mesh for the optics, 139 bands, k·p interpolation between the k-points): 76 s on 4 vCPUs (AMD EPYC)."]}}